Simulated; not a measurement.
{"formula": "Ca5Pt4Ag", "space_group": "P4/mmm", "property": "relaxed structure and formation energy", "method": {"name": "r²SCAN", "program": "our DFT code", "known_error": "On alloys and other crystals with few anions or none in our tests, it missed measured formation enthalpies by 0.05 eV per atom and volumes by 1.5% on average. Its competing phases and elements may have used any of our builds. Put on one zero, their energies agreed within 0.13 meV per atom in nine of ten, but about one magnetic run in fifty ended in another state."}, "notes": ["A learned potential took the relaxation's first steps, and DFT finished it. No distortion of lower symmetry was looked for, except any that an order of spins or orbitals brings, so the crystal may be unstable against one.", "The values with spin–orbit coupling rest on a further run, with no atom moved. All the others leave it out. In our tests on six compounds, our DFT code and VASP differed by 0.01 eV per atom on average in the coupling's effect on the formation energy.", "The hull is built from a list of measured and predicted phases of these elements, in the same method. Most of those were relaxed by a learned potential and then loosely by DFT, which in a few left the potential's cell as it was.", "In our tests the cohesive energies of 22 transition metals missed by 0.4 eV per atom on average, and a compound carries its elements' errors in proportion.", "The states at the Fermi level are averaged over about 0.1 eV.", "A label such as Ca1 counts that element's sites, in the structure's order.", "The formation energy is relative to fcc Ca, fcc Pt and fcc Ag.", "Our list of phases has no other structure of this formula, so none was compared."], "values": {"formation_energy_eV_per_atom": -0.823, "energy_above_hull_meV_per_atom": 42, "cohesive_energy_eV_per_atom": 4.42, "band_gap_eV": 0.0, "states_at_fermi_level_per_eV_per_atom": 0.18, "unenhanced_sommerfeld_coefficient_mJ_per_K2_per_mol_of_atoms": 0.43, "density_g_per_cm3": 8.36, "volume_Å3_per_atom": 21.63, "magnetic_order": "none", "formation_energy_with_spin_orbit_eV_per_atom": -0.768, "band_gap_with_spin_orbit_eV": 0.0, "states_at_fermi_level_with_spin_orbit_per_eV_per_atom": 0.19, "dimensions_of_bonding": 3, "is_polar": false, "nearest_neighbours_Å": {"Ca–Pt": 2.97, "Ca–Ag": 3.2}, "neighbours": {"Ca1": "8 Pt at 3.01 Å and 6 Ca (2 at 3.40 and 4 at 3.50 Å)", "Ca2": "8 Pt (4 at 3.00 and 4 at 3.04 Å) and 6 Ca (1 at 3.39, 1 at 3.40 and 4 at 3.50 Å)", "Ca3": "4 Pt at 2.97 Å, 4 Ag at 3.20 Å and 5 Ca (1 at 3.39 and 4 at 3.50 Å)", "Pt1": "8 Ca (4 at 3.00 and 4 at 3.01 Å) and 6 Pt (1 at 3.42, 1 at 3.44 and 4 at 3.50 Å)", "Pt2": "8 Ca (4 at 2.97 and 4 at 3.04 Å) and 5 Pt (1 at 3.44 and 4 at 3.50 Å)", "Ag": "8 Ca at 3.20 Å and 4 Ag at 3.50 Å"}, "shortest_distances_of_other_pairs_Å": {"Pt–Ag": 3.66}, "lowest_mixture_of_other_formulas": [{"formula": "Ca3Pt2", "space_group": "R-3", "share_of_atoms": 0.5, "formation_energy_eV_per_atom": -0.911, "structure_is_from": "the Materials Project"}, {"formula": "Ca2Pt2Ag", "space_group": "Immm", "share_of_atoms": 0.5, "formation_energy_eV_per_atom": -0.82, "structure_is_by_analogy": true}], "energy_above_that_mixture_meV_per_atom": 42}, "structure": {"cell": {"a": 3.503, "c": 17.632}, "sites": [["Ca", "1a", 0, 0, 0], ["Ca", "2g", 0, 0, 0.1926], ["Ca", "2g", 0, 0, 0.3849], ["Pt", "2h", 0.5, 0.5, 0.097], ["Pt", "2h", 0.5, 0.5, 0.2922], ["Ag", "1d", 0.5, 0.5, 0.5]], "relaxed_in": "r²SCAN", "before_relaxation": {"source": "a calculated one from the Alexandria database", "space_group": "P4/mmm", "cell": {"a": 3.538, "c": 17.739}, "sites": [["Ca", "1a", 0, 0, 0], ["Ca", "2g", 0, 0, 0.1914], ["Ca", "2g", 0, 0, 0.383], ["Pt", "2h", 0.5, 0.5, 0.0966], ["Pt", "2h", 0.5, 0.5, 0.2913], ["Ag", "1d", 0.5, 0.5, 0.5]]}}, "notes_on_the_results": {"notes": ["No lower state came from starting with parallel spins."]}, "run_times": {"relaxation_and_ground_state": ["The learned potential PET-MAD, first guess at the structure, which DFT may not use (10 atoms): 11 s on 4 vCPUs (AMD EPYC).", "Our DFT code, r²SCAN single point, 5 runs (10 atoms): from 12 s (144 k-points, light settings) to 19 s (392 k-points) on 4 vCPUs (AMD EPYC), summing to 81 s.", "Our DFT code, r²SCAN relaxation (10 atoms, 256 k-points, 4 steps): 8 s on 16 vCPUs (AMD EPYC).", "Our DFT code, r²SCAN single point with band energies (10 atoms, 256 k-points, bands at 130 k-points): 13 s on 16 vCPUs (AMD EPYC).", "Our DFT code, r²SCAN single point with density of states (10 atoms, 98 k-points, 784-point k-mesh for the density of states): 28 s on 4 vCPUs (AMD EPYC).", "Our DFT code, r²SCAN+SOC single point with density of states (10 atoms, 98 k-points, 784-point k-mesh for the density of states): 31 s on 16 vCPUs (AMD EPYC).", "Together these used 22 vCPU-minutes."]}}